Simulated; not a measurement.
{"formula": "Hf", "space_group": "Im-3m", "property": "orbital make-up of the electronic states", "method": {"name": "r²SCAN, with Löwdin's projections of the states", "program": "our DFT code", "known_error": "In our tests on 61 crystals, our DFT code and VASP agreed within 0.05 eV on a centre and 1 point on a share nine times in ten, but another choice of orbitals often changes a share by 10 to 60% of itself, and typically moves a centre by 0.1 eV, or by 0.3 for an early metal's d and 0.7 for a metal's p."}, "notes": ["Our DFT code projects the states on free atoms' orbitals, made orthogonal by Löwdin's method, and our own script averages over energy, so counts and shares are approximate.", "A shell's centre is the mean energy of the middle 80% of its filled states, over all its element's atoms, and its marks are the means around their 10% and 90% points. Its count includes its share of the bonds, so a formally empty shell has one too.", "Energies are from the Fermi level, and states are counted down to −17 eV. A shell may have gaps between its marks, so its centre is a mean and needn't be a level. Weight in a distant band can pull a mark far out, and the centre too.", "Densities of states are of both spins, and are converged to about 5%, except beside narrow peaks and in dips. Those at the Fermi level are averaged over about 0.1 eV, so beside a steep edge they take in its tail.", "The rest of the states lies in shells that aren't named, such as most elements' outer s, or in no orbital, as between the atoms. Most metals' empty p shells aren't projected on, so their neighbours' counts and shares take in part of that weight.", "These states are calculated without spin–orbit coupling, which would split Hf 5d.", "The remaining notes are on the crystal's structure and ground state.", "A real form can lie above another if it is made at high pressure or temperature. DFT can also misrank two forms, as r²SCAN puts rutile above anatase, and hcp Co above bcc."], "structure": {"cell": {"a": 3.539}, "sites": [["Hf", "2a", 0, 0, 0]], "relaxed_in": "r²SCAN", "starting_structure": "a calculated one from the Materials Project"}, "values": {"filled_shells": {"Hf 5d": {"electrons_per_atom": 3.1, "centre_eV": -1.31, "lower_mark_eV": -3.2, "upper_mark_eV": -0.2}}, "states_at_the_fermi_level_per_eV_per_atom": 1.79, "mean_states_per_eV_per_atom_in_ranges_from_the_fermi_level": {"−1.5 to 0 eV": 1.25, "−0.3 to 0 eV": 1.93, "0 to 0.3 eV": 1.92, "0 to 1.5 eV": 1.14}, "shares_at_the_fermi_level_percent": {"Hf 5d": 87, "the rest": 13}, "states_at_the_fermi_level_per_eV_per_atom_of_its_element": {"Hf 5d": 1.55}}, "ground_state": {"method": "r²SCAN", "program": "our DFT code", "energy_above_hull_meV_per_atom": 208, "magnetic_order": "none"}, "notes_on_the_results": {"notes": ["Within 1.5 eV of the Fermi level the density of states, per eV and atom and averaged over about 0.1 eV, is highest (2.05) at −0.35 eV. It stays above half of that from −0.83 to +0.72 eV. Within 1.5 eV of the Fermi level it is lowest (0.40) at −1.20 eV.", "The remaining notes are on the crystal's structure and ground state.", "Another structure of this formula, a measured one (COD 1539076) in space group P6_3/mmc, lies 208 meV per atom below the crystal."]}, "run_times": {"this_property": ["Our DFT code, r²SCAN single point with density of states (1 atom, 14×14×14 k-mesh, 26×26×26 k-mesh for the density of states): 5 s on 4 vCPUs (AMD EPYC)."]}}